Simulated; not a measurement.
{"formula": "Pb2FePuO8", "space_group": "Cmmm", "property": "effective masses", "method": {"name": "r²SCAN without spin–orbit coupling or phonons, as the bare bands' conductivity masses, averaged over each edge's carriers at 300 K", "program": "The DFT code and BoltzTraP2 26.3.1"}, "notes": ["A carrier's mass is the harmonic mean over directions.", "The distance to the next band is the least at one k-point, among the states within 0.1 eV of the edge.", "The masses are averaged over magnetic domains.", "The moments are held in their order, which a real crystal may have lost at 300 K. Another order, even of nearly the same energy, can halve or double a heavy mass.", "In reality an actinide's 5f bands are much changed by spin–orbit coupling and by correlation, which are left out, so the figures for any edge that is made of them are only a rough guide.", "The remaining notes are on the crystal's structure and ground state.", "A partly filled 5f shell has several states in r²SCAN, and a calculation can end in one that is up to 0.1 eV per atom above the lowest, with another gap and another ranking of the magnetic orders.", "r²SCAN puts the filled 5f levels of plutonium too high and the empty ones too low, so the real gap may be much wider than r²SCAN's, as it was by 1.5 to 2 eV in our tests of three dioxides.", "r²SCAN can choose the wrong magnetic order, or give one to a crystal that really has none."], "caution": "Some of these results are doubtful; see the notes after them.", "values": {"electron_mass_mₑ": 2.3, "electron_masses_by_direction_mₑ": {"along c": 0.81, "along b": 24, "along a": 24}, "electron_density_of_states_mass_mₑ": 6.1, "effective_density_of_conduction_states_at_300_K_per_cm3": 3.8e+20, "distance_to_the_next_conduction_band_of_its_spin_eV": 0.19, "hole_mass_mₑ": 3.2, "hole_masses_by_direction_mₑ": {"along c": 2.4, "along b": 3.6, "along a": 4.3}, "hole_density_of_states_mass_mₑ": 3.1, "effective_density_of_valence_states_at_300_K_per_cm3": 1.4e+20, "distance_to_the_next_valence_band_of_its_spin_eV": 0.13}, "structure": {"cell": {"a": 7.009, "b": 6.996, "c": 6.537}, "sites": [["Pb", "4k", 0, 0, 0.2407], ["Fe", "2b", 0.5, 0, 0], ["Pu", "2c", 0.5, 0, 0.5], ["O", "4g", 0.2104, 0, 0], ["O", "4h", 0.1919, 0, 0.5], ["O", "8n", 0, 0.3153, 0.2436]], "relaxed_in": "r²SCAN", "starting_structure": "a calculated one from the Alexandria database"}, "ground_state": {"method": "r²SCAN", "program": "dft", "energy_above_hull_meV_per_atom": 101, "magnetic_order": "antiferromagnetic"}, "notes_on_the_results": {"notes": ["The gap of these bands, 0.67 eV, is well under HSE06's, 2.29, so their edges may be other states than the real ones, or have other shapes.", "The magnetic cell is twice as large as the crystal's primitive cell. That folds the bands, so the next band can be the same one, brought from another wavevector.", "The remaining notes are on the crystal's structure and ground state.", "The ground state's moments on plutonium are the spins alone, without the orbital moments that spin–orbit coupling brings. The real moments on plutonium, and their order, may be quite different, or they may vanish.", "In its magnetic order, a distortion strains the crystal by up to 0.8% and shifts atoms by up to 0.07 Å, which is averaged out in the structure that is given."], "on_the_method": {"known_error": "We have no test on magnets or on bands as narrow as its holes', whose masses depend strongly on the functional, and whose real carriers often hop as small polarons."}}, "run_times": {"this_property": ["r²SCAN single point with band energies, 5 runs (24 atoms, 120 k-points, spin-polarised): from 40 s (bands at 57 k-points) to 3.2 min (bands at 256 k-points) on 16 vCPUs, summing to 11 min.", "BoltzTraP2, band interpolation and Boltzmann transport (24 atoms, 14 bands, 564 irreducible k-points): 8 s on 4 vCPUs (AMD EPYC).", "Together these used 2.9 vCPU-hours."]}}